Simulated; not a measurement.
{"formula": "Na2BeTe2", "space_group": "Ibam", "property": "spin–orbit splittings at the band edges", "method": {"name": "r²SCAN with spin–orbit coupling", "program": "dft", "known_error": "In our tests on 11 semiconductors with no atom heavier than tellurium, r²SCAN's split-off energies were typically 5% under the measured ones (in Carrier and Wei, arXiv:cond-mat/0403409), while its gaps are usually too narrow, and its spin splittings have had only one test against measurement (Sakano et al., arXiv:1205.3005)."}, "notes": ["The bands, and so the gap, were made self-consistent with spin–orbit coupling, with no atom moved.", "The crystal has an inversion, which with time reversal keeps every level twofold, so no band's spins are split.", "Coordinates of k are in the reciprocal axes of the conventional cell.", "The remaining notes are on the crystal's structure and ground state.", "The gap in r²SCAN+rVV10 is typically 20 to 30% too narrow, by our tests.", "With spin–orbit coupling a gap in r²SCAN+rVV10 is usually too narrow, so it needn't be nearer the real one than the gap without."], "values": {"r²SCAN_gap_without_the_coupling_eV": 2.66, "r²SCAN_gap_with_the_coupling_eV": 2.41, "valence_top_at": "Γ", "conduction_bottom_at": "near k = (0, 1, 0.21)", "valence_spin_splitting_meV": 0, "valence_spin_splitting_coefficient_α_eV_Å": 0, "conduction_spin_splitting_meV": 0, "conduction_spin_splitting_coefficient_α_eV_Å": 0}, "structure": {"cell": {"a": 6.564, "b": 12.555, "c": 6.313}, "sites": [["Na", "8j", 0.1814, 0.3617, 0], ["Be", "4a", 0, 0, 0.25], ["Te", "8j", 0.2014, 0.1118, 0]], "relaxed_in": "r²SCAN+rVV10", "starting_structure": "a calculated one, made by putting other elements into a structure from the Materials Project or the Crystallography Open Database and relaxing it with the learned potential PET-OMat"}, "ground_state": {"method": "r²SCAN+rVV10", "program": "dft", "energy_above_hull_meV_per_atom": 14, "magnetic_order": "none"}, "notes_on_the_results": {"notes": ["Without the coupling, the valence edge at Γ has three levels within 59 meV. With it, the second pair of levels there lies 25 meV lower than the first, and the third 703 meV lower. The closest fit to one threefold level has a split-off energy of 689 meV. That doesn't count as a value, since without the coupling another level lies 440 meV lower, and the coupling here may be strong enough to mingle the two.", "Without the coupling, the conduction edge isn't a threefold level that lies clear of the other bands, so it gets no split-off energy."]}, "run_times": {"this_property": ["r²SCAN single point, 2 runs (10 atoms): 5 s (32 k-points) and 8 s (147 k-points) on 4 vCPUs (AMD EPYC).", "r²SCAN single point with band energies, 3 runs (10 atoms, 32 k-points): from 4 s (bands at 15 k-points) to 10 s (bands at 61 k-points) on 4 vCPUs (AMD EPYC), summing to 21 s.", "r²SCAN+SOC single point with band energies (10 atoms, 32 k-points, with a search for the band edges over many further k-points): 10 s on 16 vCPUs (Intel Xeon).", "Together these used 4.9 vCPU-minutes."]}}